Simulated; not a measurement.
{"formula": "BaIn2Te4", "space_group": "I4/m", "property": "refractive index and optical absorption", "method": {"name": "r²SCAN+rVV10 by independent particles, moved to HSE06's gap, without excitons, local fields, phonons or spin–orbit coupling", "program": "dft", "known_error": "In our tests on 54 crystals with direct gaps over 1.2 eV, it missed the refractive index measured below the gap by 3% on average, while Abbe numbers were about a quarter too high, and absorption near the edge was often only half the measured."}, "notes": ["If p, d or f levels of Te form a band edge, spin–orbit coupling mixes them, which can brighten a weak or forbidden transition, though not one that parity forbids.", "The onsets share the error of HSE06's gap. In our tests on 150 semiconductors to which it gave 1 to 4 eV, HSE06 missed the measured gap by 0.3 eV on average, and was up to about 1 eV too narrow in ionic ones.", "Coordinates of k are in the reciprocal axes of the conventional cell.", "The remaining notes are on the crystal's structure and ground state.", "The gap in r²SCAN+rVV10 is typically 20 to 30% too narrow, by our tests.", "With spin–orbit coupling a gap in r²SCAN+rVV10 is usually too narrow, so it needn't be nearer the real one than the gap without."], "caution": "Some of these results are doubtful; see the notes after them.", "structure": {"cell": {"a": 8.726, "c": 6.925}, "sites": [["Ba", "2a", 0, 0, 0], ["In", "4d", 0, 0.5, 0.25], ["Te", "8h", 0.2042, 0.3481, 0]], "relaxed_in": "r²SCAN+rVV10", "starting_structure": "a calculated one from the Alexandria database"}, "values": {"refractive_index_at_long_wavelengths": 2.81, "electronic_permittivity": 7.87, "refractive_index_at_589_nm": 3.29, "refractive_index_at_589_nm_by_polarisation": {"across c": 3.17, "along c": 3.52}, "birefringence_at_long_wavelengths": 0.224, "birefringence_at_589_nm": 0.345, "abbe_number": null, "onset_of_direct_absorption_at_1_per_μm_eV": 2.4, "onset_above_band_gap_eV": 0.84, "onset_of_direct_absorption_at_10_per_μm_eV": 2.49, "direct_absorption_at_589_nm_per_μm": 0, "efficiency_of_an_ideal_solar_cell_0.5_μm_thick_by_direct_absorption_percent": 8.6}, "ground_state": {"method": "r²SCAN+rVV10", "program": "dft", "energy_above_hull_meV_per_atom": 89, "magnetic_order": "none"}, "notes_on_the_results": {"notes": ["Every transition is moved up by 0.48 eV, which makes the least direct gap 2.38 eV, as in HSE06. The band gap in HSE06 is 1.56 eV, and without phonons nothing is absorbed between the two.", "The transition across r²SCAN+rVV10's least direct gap, at the zone-boundary point k = (1, 0, 0), is forbidden or nearly so: its Kane energy 2|p|²/m is under 0.01 eV. The first transition at that point whose mean Kane energy is 1 eV or more lies 0.57 eV higher.", "The polarisations' onsets lie close together: their spread, from where one reaches 1 per μm to where all do, is 0.02 eV.", "Up to 9 eV, the mean ε₂, smoothed by 0.1 eV, has peaks of 11 at 3.5 eV, 9.6 at 5.3 eV and 9.7 at 6.2 eV.", "The mean index rises by 0.6641 from 656 to 486 nm, for an Abbe number of 3.5, which doesn't count, since the crystal absorbs at or near those wavelengths.", "Sunlight (AM1.5G) offers 27.0 mA/cm² above the band gap of 1.56 eV, of which a film 500 nm thick on a mirror, with no reflection at its front, absorbs 7.6 by direct transitions. With only the radiative loss of a perfect absorber with that gap, a film's efficiency would be 8.6%. With so indirect a gap a real film also absorbs with a phonon's help, as silicon does, and could be far more efficient.", "Spin–orbit coupling, which is left out, narrows the least direct gap by 0.14 eV, and may move the onsets by as much.", "The remaining notes are on the crystal's structure and ground state.", "The crystal lies 89 meV per atom above another structure of this formula, one from the Materials Project in space group Cccm."]}, "run_times": {"this_property": ["HSE06 single point with band energies (7 atoms, 4×4×4 k-mesh, bands at 2 k-points): 30 s on 16 vCPUs (Intel Xeon).", "r²SCAN+rVV10 single point with independent-particle optics (7 atoms, 4×4×4 k-mesh, 100 bands, k·p interpolation between the k-points): 58 s on 4 vCPUs (Intel Xeon).", "r²SCAN+rVV10 single point with independent-particle optics (7 atoms, 4×4×4 k-mesh, 1 k-point for the optics, 21 empty bands): 32 s on 4 vCPUs (Intel Xeon).", "Together these used 14 vCPU-minutes."]}}